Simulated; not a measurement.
{"formula": "CoAl2Si2", "space_group": "C2/m", "property": "shifts of the vibrations at Γ with pressure", "method": {"name": "harmonic modes at Γ, from force constants by perturbation theory in r²SCAN, in cells with 2% less and more volume, with the shape and atoms relaxed", "program": "The DFT code, with our own scripts for the modes and their slopes", "known_error": "In our only test on a metal, Sb, the slope was nearly twice the measured one, while in 14 insulators without moments, half of 62 measured slopes, all under 10 cm⁻¹ per GPa, were met within 0.4."}, "notes": ["A Grüneisen parameter is −d ln ν/d ln V, and a slope is that times the frequency over the bulk modulus, both at zero pressure and 0 K.", "In our tests, two codes' Grüneisen parameters differed by up to 0.15 for lines above 170 cm⁻¹, and mostly by up to 0.4 for those from 90 to 150, and none under 90 was compared. For a line near 90 cm⁻¹ that pressure softens fast, they were −5.9 and −4.4.", "In our tests on 20 non-magnetic metals in r²SCAN, 1.5 times the k-points along each axis changed the highest line's Grüneisen parameter by 3% or less in 18, and by 10 and 14% in the other two.", "The cell's angles change too, so the axes' changes needn't add up to the volume's.", "The k-points can move a metal's low modes far: in our tests a denser mesh raised one by half in one metal, and made a large imaginary one real in another.", "The remaining notes are on the crystal's structure and ground state.", "r²SCAN puts the magnetic metals Cr, Fe and Co too low in energy beside many of their compounds, so one that has been made can seem unstable, most of all where that element is among its competing phases."], "caution": "Some of these results are doubtful; see the notes after them.", "structure": {"cell": {"a": 8.423, "b": 3.675, "c": 9.063, "beta": 96.22}, "sites": [["Co", "4i", 0.1916, 0, 0.3148], ["Al", "4i", 0.0963, 0, 0.6924], ["Al", "4i", 0.4111, 0, 0.8432], ["Si", "4i", 0.2944, 0, 0.0931], ["Si", "4i", 0.3617, 0, 0.5362]], "relaxed_in": "r²SCAN", "starting_structure": "a calculated one from the Alexandria database"}, "values": {"highest_mode_slope_cm-1_per_GPa": 4.9, "highest_mode_gruneisen_parameter": 1.48, "least_gruneisen_parameter_of_modes_from_50_cm-1": 1.2, "modes": [{"frequency_cm-1": 118, "symmetry": "Bg", "allowed_in": "Raman", "gruneisen_parameter": 2.6, "slope_cm-1_per_GPa": 2.3, "kinetic_energy_and_motion": "Al 45%, Co 44%"}, {"frequency_cm-1": 133, "symmetry": "Ag", "allowed_in": "Raman", "gruneisen_parameter": 2.4, "slope_cm-1_per_GPa": 2.4, "kinetic_energy_and_motion": "Al 47%, Co 32%, Si 21%"}, {"frequency_cm-1": 170, "symmetry": "Bu", "allowed_in": "infrared", "gruneisen_parameter": 1.5, "slope_cm-1_per_GPa": 1.9, "kinetic_energy_and_motion": "Al 56%, Si 30%"}, {"frequency_cm-1": 185, "symmetry": "Ag", "allowed_in": "Raman", "gruneisen_parameter": 1.59, "slope_cm-1_per_GPa": 2.2, "kinetic_energy_and_motion": "Al 84%"}, {"frequency_cm-1": 189, "symmetry": "Au", "allowed_in": "infrared", "gruneisen_parameter": 1.29, "slope_cm-1_per_GPa": 1.8, "kinetic_energy_and_motion": "Si 76%, Co 18%"}, {"frequency_cm-1": 193, "symmetry": "Bu", "allowed_in": "infrared", "gruneisen_parameter": 1.31, "slope_cm-1_per_GPa": 1.9, "kinetic_energy_and_motion": "Al 43%, Si 41%, Co 15%"}, {"frequency_cm-1": 219, "symmetry": "Ag", "allowed_in": "Raman", "gruneisen_parameter": 1.38, "slope_cm-1_per_GPa": 2.3, "kinetic_energy_and_motion": "Co 44%, Si 29%, Al 27%"}, {"frequency_cm-1": 230, "symmetry": "Bg", "allowed_in": "Raman", "gruneisen_parameter": 1.92, "slope_cm-1_per_GPa": 3.3, "kinetic_energy_and_motion": "Al 70%, Co 22%"}, {"frequency_cm-1": 240, "symmetry": "Ag", "allowed_in": "Raman", "gruneisen_parameter": 1.87, "slope_cm-1_per_GPa": 3.4, "kinetic_energy_and_motion": "Al 70%, Co 18%"}, {"frequency_cm-1": 243, "symmetry": "Au", "allowed_in": "infrared", "gruneisen_parameter": 1.97, "slope_cm-1_per_GPa": 3.6, "kinetic_energy_and_motion": "Al 88%"}, {"frequency_cm-1": 252, "symmetry": "Bg", "allowed_in": "Raman", "gruneisen_parameter": 2.07, "slope_cm-1_per_GPa": 3.9, "kinetic_energy_and_motion": "Si 43%, Al 39%, Co 18%"}, {"frequency_cm-1": 272, "symmetry": "Bu", "allowed_in": "infrared", "gruneisen_parameter": 1.62, "slope_cm-1_per_GPa": 3.3, "kinetic_energy_and_motion": "Al 76%, Co 20%"}, {"frequency_cm-1": 274, "symmetry": "Bu", "allowed_in": "infrared", "gruneisen_parameter": 1.23, "slope_cm-1_per_GPa": 2.5, "kinetic_energy_and_motion": "Si 68%, Co 29%"}, {"frequency_cm-1": 283, "symmetry": "Au", "allowed_in": "infrared", "gruneisen_parameter": 1.68, "slope_cm-1_per_GPa": 3.6, "kinetic_energy_and_motion": "Si 63%, Al 27%; stretches Co–Si"}, {"frequency_cm-1": 284, "symmetry": "Ag", "allowed_in": "Raman", "gruneisen_parameter": 1.2, "slope_cm-1_per_GPa": 2.6, "kinetic_energy_and_motion": "Co 52%, Al 27%, Si 21%"}, {"frequency_cm-1": 313, "symmetry": "Bu", "allowed_in": "infrared", "gruneisen_parameter": 1.38, "slope_cm-1_per_GPa": 3.2, "kinetic_energy_and_motion": "Si 59%, Al 34%; stretches Co–Si"}, {"frequency_cm-1": 317, "symmetry": "Ag", "allowed_in": "Raman", "gruneisen_parameter": 1.52, "slope_cm-1_per_GPa": 3.6, "kinetic_energy_and_motion": "Al 55%, Si 26%, Co 20%"}, {"frequency_cm-1": 324, "symmetry": "Bu", "allowed_in": "infrared", "gruneisen_parameter": 1.86, "slope_cm-1_per_GPa": 4.5, "kinetic_energy_and_motion": "Al 65%, Co 20%, Si 15%"}, {"frequency_cm-1": 324, "symmetry": "Au", "allowed_in": "infrared", "gruneisen_parameter": 1.5, "slope_cm-1_per_GPa": 3.7, "kinetic_energy_and_motion": "Al 47%, Co 28%, Si 24%"}, {"frequency_cm-1": 335, "symmetry": "Bg", "allowed_in": "Raman", "gruneisen_parameter": 1.8, "slope_cm-1_per_GPa": 4.5, "kinetic_energy_and_motion": "Si 78%, Al 19%"}, {"frequency_cm-1": 340, "symmetry": "Ag", "allowed_in": "Raman", "gruneisen_parameter": 1.65, "slope_cm-1_per_GPa": 4.2, "kinetic_energy_and_motion": "Si 81%; stretches Co–Si"}, {"frequency_cm-1": 349, "symmetry": "Bg", "allowed_in": "Raman", "gruneisen_parameter": 1.68, "slope_cm-1_per_GPa": 4.4, "kinetic_energy_and_motion": "Si 59%, Al 27%; stretches Co–Si"}, {"frequency_cm-1": 363, "symmetry": "Bu", "allowed_in": "infrared", "gruneisen_parameter": 1.55, "slope_cm-1_per_GPa": 4.2, "kinetic_energy_and_motion": "Si 62%, Al 20%, Co 18%; stretches Co–Si"}, {"frequency_cm-1": 376, "symmetry": "Ag", "allowed_in": "Raman", "gruneisen_parameter": 1.86, "slope_cm-1_per_GPa": 5.2, "kinetic_energy_and_motion": "Si 82%, Al 16%"}, {"frequency_cm-1": 409, "symmetry": "Ag", "allowed_in": "Raman", "gruneisen_parameter": 1.88, "slope_cm-1_per_GPa": 5.8, "kinetic_energy_and_motion": "Si 61%, Al 28%; stretches Co–Si"}, {"frequency_cm-1": 430, "symmetry": "Bu", "allowed_in": "infrared", "gruneisen_parameter": 1.74, "slope_cm-1_per_GPa": 5.6, "kinetic_energy_and_motion": "Si 55%, Al 39%; stretches Co–Si"}, {"frequency_cm-1": 440, "symmetry": "Ag", "allowed_in": "Raman", "gruneisen_parameter": 1.48, "slope_cm-1_per_GPa": 4.9, "kinetic_energy_and_motion": "Si 63%, Al 33%"}], "bulk_modulus_GPa": 133, "percent_change_of_axes_for_1_percent_of_volume": {"a": 0.28, "b": 0.36, "c": 0.34}}, "ground_state": {"method": "r²SCAN", "program": "dft", "energy_above_hull_meV_per_atom": 75, "magnetic_order": "none"}, "notes_on_the_results": {"notes": ["If it's really a metal, free electrons largely hide the infrared lines.", "A separate calculation of its harmonic spectrum, by frozen waves, found no imaginary mode at its own wavevectors."]}, "run_times": {"this_property": ["r²SCAN relaxation in a fixed cell, 3 runs (10 atoms, 648 k-points): from 20 s (3 steps) to 31 s (5 steps) on 16 vCPUs, summing to 73 s.", "r²SCAN relaxation in a fixed cell, 3 runs (10 atoms, 648 k-points): from 27 s (2 steps) to 47 s (5 steps) on 4 vCPUs, summing to 1.8 min.", "r²SCAN relaxation in a fixed cell (10 atoms, 648 k-points, 5 steps): 4 s on one H100 GPU.", "r²SCAN DFPT Γ-point phonons with their ground state, 3 runs (10 atoms, 648 k-points): 7.5 to 12 min each on 16 vCPUs (AMD EPYC), summing to 32 min.", "Together these used 9.0 vCPU-hours and 4 s of an H100."]}}